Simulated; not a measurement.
{"material": "amorphous Sc₂Ti₂O₇ on Si", "family": "amorphous insulators on silicon, germanium and other cubic channels", "design": {"channel": "Si", "host": "Ti", "guest": "Sc", "share": 0.5, "nitrogen": 0}, "what": "one cell of amorphous Sc₂Ti₂O₇", "formula": "Sc20Ti20O70", "method": "Quenched from the melt with the learned potential PET-MAD, which also gave the vibrations, and relaxed with its cell in r²SCAN (our DFT code). The gap with vibrations is from one snapshot, so its difference from the gap at rest is noisy. A gap is at Γ. It passes over one filled level for every 20 anions, and up to as many empty ones that are spread over fewer than ten atoms. The optical permittivity is from r²SCAN in VASP.", "check_against_measurements": {"summary": "This method failed its check, against internal photoemission from one group on 12 channels and photoemission from seven groups on silicon. Between channels, a change in the insulator's conduction edge over the channel's valence edge was 0.68 eV off (root mean square), where 0.5 was allowed and predicting no change gives 0.70. A change of insulator was 0.69 eV off for electrons, against 0.64, and 0.87 for holes, against 0.92. Without silica, both were about twice as far off as predicting no change. Against internal photoemission, the conduction edges of insulators other than silica lay 0.5 eV too low on silicon, on average, and 0.5 eV too high on germanium. Barriers for holes were 0.7 eV too high on average, and Al₂O₃'s and HfO₂'s on silicon 0.9 to 2.3 eV too high. Nine of the alloy channels weren't compared, SiGe among them. The channel's gap, which the barrier for electrons subtracts, is unchecked, as are the density, the permittivity and the bonds.", "properties": {}}, "caveats": ["By our own rule, a cell is partly crystallised if its cations' strongest Bragg peak is over half a perfect crystal's. Glassy ones have 0.15 to 0.4 of it, and some lie between.", "The hybrid's gaps of these glasses can miss those of real films by about 2 eV either way. Silica's is 9.9 eV against a measured 8.9 (Afanas'ev and Stesmans, 2000)."], "quench_ps": 14.1, "partly_crystallised": false, "density_g_cm3": 3.365, "optical_permittivity_zz": 4.156, "gap_ev": {"r2scan": 3.473, "hse06": 4.641, "dielectric_dependent_pbe0": 5.324, "dielectric_dependent_pbe0_with_vibrations": 4.749}, "cations": {"Sc": {"anions_around": 6.0, "median_bond_angstrom": 2.118}, "Ti": {"anions_around": 5.15, "median_bond_angstrom": 1.895}}, "largest_force_left_ev_angstrom": 0.035, "structure_from_learned_potential": {"lattice_angstrom": [[11.406, 0.0, 0.0], [0.0, 11.406, 0.0], [0.0, 0.0, 11.406]], "sites_fractional": [["Sc", 0.6575, 0.7414, 0.7712], ["O", 0.0031, 0.549, 0.8482], ["O", 0.955, 0.581, 0.3176], ["Ti", 0.1032, 0.5789, 0.9883], ["O", 0.9063, 0.0468, 0.9005], ["Ti", 0.8809, 0.0664, 0.5121], ["O", 0.6544, 0.8188, 0.9497], ["O", 0.5022, 0.8393, 0.3604], ["Ti", 0.9969, 0.8194, 0.072], ["O", 0.5466, 0.6901, 0.1702], ["O", 0.8292, 0.4689, 0.5083], ["O", 0.2972, 0.2758, 0.9819], ["O", 0.6589, 0.052, 0.9228], ["Ti", 0.2111, 0.3099, 0.6112], ["O", 0.4454, 0.4235, 0.9224], ["Sc", 0.7304, 0.2995, 0.1874], ["O", 0.3788, 0.058, 0.8614], ["Ti", 0.4253, 0.0319, 0.7072], ["O", 0.3166, 0.736, 0.2457], ["O", 0.9593, 0.6567, 0.0479], ["Ti", 0.9245, 0.1759, 0.99], ["O", 0.132, 0.044, 0.7632], ["O", 0.2188, 0.9974, 0.0403], ["Ti", 0.0073, 0.3816, 0.8307], ["O", 0.1002, 0.5147, 0.1436], ["Sc", 0.5118, 0.0732, 0.2184], ["O", 0.9958, 0.6122, 0.5622], ["Sc", 0.6307, 0.1485, 0.4482], ["O", 0.1257, 0.7253, 0.4073], ["Ti", 0.9455, 0.6445, 0.717], ["O", 0.1579, 0.3083, 0.7783], ["O", 0.5294, 0.9221, 0.7666], ["Ti", 0.7699, 0.9481, 0.9296], ["Sc", 0.3752, 0.9464, 0.4185], ["Ti", 0.2819, 0.4016, 0.8643], ["O", 0.6979, 0.6296, 0.4138], ["Sc", 0.6781, 0.8129, 0.4342], ["Sc", 0.6568, 0.4573, 0.4864], ["O", 0.0997, 0.2104, 0.5543], ["O", 0.5878, 0.4029, 0.1225], ["O", 0.0065, 0.7815, 0.7366], ["O", 0.563, 0.9336, 0.129], ["Sc", 0.6837, 0.9797, 0.6677], ["O", 0.3363, 0.9532, 0.5956], ["O", 0.3893, 0.8306, 0.0286], ["Ti", 0.1977, 0.0143, 0.2218], ["Sc", 0.1678, 0.6596, 0.2477], ["O", 0.3415, 0.3722, 0.1952], ["O", 0.8486, 0.0612, 0.6688], ["O", 0.0808, 0.1945, 0.0084], ["Sc", 0.9752, 0.9536, 0.7514], ["Sc", 0.5122, 0.949, 0.9487], ["O", 0.3551, 0.9757, 0.2321], ["Sc", 0.619, 0.5408, 0.241], ["O", 0.7281, 0.001, 0.4875], ["O", 0.0554, 0.8718, 0.945], ["Sc", 0.8052, 0.0142, 0.2347], ["O", 0.8795, 0.3925, 0.1421], ["O", 0.8922, 0.3084, 0.9103], ["O", 0.335, 0.3405, 0.4873], ["O", 0.8727, 0.7824, 0.4488], ["Ti", 0.9073, 0.541, 0.1675], ["Ti", 0.3558, 0.4297, 0.3554], ["O", 0.6451, 0.5756, 0.8576], ["O", 0.3466, 0.4036, 0.7171], ["O", 0.8384, 0.1547, 0.1207], ["O", 0.8464, 0.8927, 0.078], ["O", 0.8431, 0.2156, 0.4792], ["Ti", 0.4453, 0.8093, 0.2021], ["Sc", 0.1737, 0.3135, 0.1112], ["O", 0.0214, 0.9674, 0.5617], ["O", 0.6737, 0.1401, 0.2739], ["O", 0.577, 0.4328, 0.6622], ["O", 0.1732, 0.716, 0.0578], ["O", 0.7314, 0.8632, 0.2719], ["Ti", 0.3076, 0.6786, 0.7603], ["O", 0.1337, 0.4179, 0.9616], ["Sc", 0.2129, 0.1194, 0.9008], ["Sc", 0.1778, 0.0514, 0.591], ["O", 0.6456, 0.8193, 0.606], ["Sc", 0.0297, 0.8773, 0.4039], ["O", 0.1815, 0.1666, 0.2177], ["Sc", 0.467, 0.2925, 0.6131], ["O", 0.0736, 0.8753, 0.209], ["O", 0.125, 0.4325, 0.5446], ["O", 0.5515, 0.1191, 0.6386], ["O", 0.5738, 0.3035, 0.4801], ["Ti", 0.8647, 0.6231, 0.4449], ["O", 0.4648, 0.6568, 0.7533], ["O", 0.2485, 0.5735, 0.8718], ["Ti", 0.1499, 0.5959, 0.505], ["O", 0.49, 0.5047, 0.368], ["O", 0.4948, 0.1883, 0.0897], ["O", 0.4771, 0.0849, 0.3957], ["O", 0.7947, 0.6532, 0.7013], ["Ti", 0.4515, 0.3347, 0.071], ["O", 0.7651, 0.616, 0.163], ["O", 0.2683, 0.8172, 0.8224], ["Sc", 0.6942, 0.7793, 0.1231], ["O", 0.9405, 0.3755, 0.6947], ["O", 0.9286, 0.0165, 0.3538], ["Sc", 0.9529, 0.3477, 0.5303], ["O", 0.7876, 0.8823, 0.7852], ["O", 0.2446, 0.6498, 0.6167], ["O", 0.7091, 0.4074, 0.316], ["Ti", 0.5283, 0.5071, 0.7971], ["O", 0.2325, 0.5323, 0.3646], ["O", 0.3186, 0.1763, 0.6487], ["Ti", 0.2403, 0.848, 0.9784], ["O", 0.1925, 0.9821, 0.3919]]}, "structure_after_r2scan": {"lattice_angstrom": [[11.388, 0.013, -0.153], [0.013, 11.299, -0.0], [-0.153, -0.0, 11.419]], "sites_fractional": [["Sc", 0.6568, 0.7434, 0.7698], ["O", 0.9819, 0.5517, 0.8803], ["O", 0.9454, 0.5427, 0.3322], ["Ti", 0.1011, 0.5797, 0.994], ["O", 0.9153, 0.0359, 0.9054], ["Ti", 0.8894, 0.0703, 0.5217], ["O", 0.6552, 0.8205, 0.9504], ["O", 0.509, 0.8489, 0.3572], ["Ti", 0.9933, 0.8297, 0.0765], ["O", 0.5453, 0.6939, 0.171], ["O", 0.8152, 0.4709, 0.5228], ["O", 0.2976, 0.2763, 0.9813], ["O", 0.6638, 0.0544, 0.9125], ["Ti", 0.2073, 0.3047, 0.6104], ["O", 0.4423, 0.4262, 0.9204], ["Sc", 0.7265, 0.303, 0.1806], ["O", 0.3812, 0.0583, 0.8611], ["Ti", 0.4281, 0.028, 0.7088], ["O", 0.3149, 0.7538, 0.2539], ["O", 0.9751, 0.6676, 0.0872], ["Ti", 0.9203, 0.1752, 0.9814], ["O", 0.1347, 0.0337, 0.7661], ["O", 0.2139, 0.9966, 0.0364], ["Ti", 0.0082, 0.3828, 0.8407], ["O", 0.1027, 0.503, 0.1462], ["Sc", 0.5176, 0.0767, 0.2213], ["O", 0.9936, 0.6098, 0.5574], ["Sc", 0.6466, 0.1594, 0.4453], ["O", 0.1107, 0.716, 0.388], ["Ti", 0.9405, 0.6209, 0.7189], ["O", 0.1539, 0.3055, 0.778], ["O", 0.5316, 0.9165, 0.7676], ["Ti", 0.7713, 0.9463, 0.9275], ["Sc", 0.3815, 0.9533, 0.4179], ["Ti", 0.2802, 0.4017, 0.8589], ["O", 0.6914, 0.6317, 0.4124], ["Sc", 0.6811, 0.8185, 0.4335], ["Sc", 0.644, 0.4645, 0.4926], ["O", 0.0882, 0.2042, 0.5636], ["O", 0.5847, 0.4103, 0.1202], ["O", 0.0103, 0.758, 0.7387], ["O", 0.5664, 0.9379, 0.1278], ["Sc", 0.6877, 0.9836, 0.6697], ["O", 0.34, 0.9501, 0.5935], ["O", 0.3916, 0.8369, 0.0292], ["Ti", 0.1984, 0.0179, 0.2233], ["Sc", 0.1781, 0.6556, 0.2399], ["O", 0.3431, 0.369, 0.1947], ["O", 0.859, 0.0558, 0.6761], ["O", 0.0753, 0.2037, 0.0001], ["Sc", 0.9828, 0.9337, 0.7562], ["Sc", 0.5143, 0.9526, 0.9491], ["O", 0.3583, 0.987, 0.2313], ["Sc", 0.6188, 0.543, 0.2446], ["O", 0.7342, 0.0065, 0.4938], ["O", 0.0564, 0.8529, 0.9421], ["Sc", 0.8108, 0.0201, 0.2333], ["O", 0.8728, 0.3923, 0.1246], ["O", 0.884, 0.2963, 0.8806], ["O", 0.3317, 0.3347, 0.4851], ["O", 0.8729, 0.7781, 0.4415], ["Ti", 0.9051, 0.5352, 0.1757], ["Ti", 0.3572, 0.4247, 0.3556], ["O", 0.6457, 0.579, 0.8579], ["O", 0.3409, 0.3966, 0.7125], ["O", 0.836, 0.1554, 0.1117], ["O", 0.8436, 0.8955, 0.0804], ["O", 0.8405, 0.221, 0.4923], ["Ti", 0.4455, 0.8156, 0.2012], ["Sc", 0.1737, 0.3176, 0.1113], ["O", 0.0248, 0.9546, 0.5652], ["O", 0.6814, 0.1444, 0.2731], ["O", 0.5697, 0.4356, 0.6632], ["O", 0.1955, 0.7031, 0.0538], ["O", 0.7353, 0.8706, 0.2726], ["Ti", 0.2998, 0.6782, 0.7503], ["O", 0.137, 0.4199, 0.9592], ["Sc", 0.2123, 0.1197, 0.9011], ["Sc", 0.1783, 0.0443, 0.5937], ["O", 0.6474, 0.8231, 0.6047], ["Sc", 0.0285, 0.8769, 0.4034], ["O", 0.1735, 0.1704, 0.2159], ["Sc", 0.4646, 0.2882, 0.6124], ["O", 0.0732, 0.8901, 0.2063], ["O", 0.1228, 0.4258, 0.5309], ["O", 0.5511, 0.1194, 0.6467], ["O", 0.5714, 0.3059, 0.4832], ["Ti", 0.859, 0.6177, 0.4451], ["O", 0.4573, 0.6541, 0.7505], ["O", 0.2376, 0.5704, 0.8534], ["Ti", 0.1417, 0.5916, 0.4944], ["O", 0.49, 0.5044, 0.3694], ["O", 0.5035, 0.1908, 0.0888], ["O", 0.4885, 0.09, 0.3973], ["O", 0.7929, 0.6503, 0.6986], ["Ti", 0.4496, 0.3356, 0.0696], ["O", 0.7666, 0.6185, 0.169], ["O", 0.2697, 0.8168, 0.8199], ["Sc", 0.6929, 0.783, 0.126], ["O", 0.9627, 0.4285, 0.6989], ["O", 0.9296, 0.0218, 0.3612], ["Sc", 0.9482, 0.3601, 0.537], ["O", 0.7907, 0.8762, 0.786], ["O", 0.2399, 0.6527, 0.6024], ["O", 0.7096, 0.405, 0.3151], ["Ti", 0.5268, 0.5091, 0.7991], ["O", 0.2379, 0.5317, 0.3601], ["O", 0.3132, 0.1723, 0.6442], ["Ti", 0.2411, 0.8454, 0.9747], ["O", 0.1954, 0.9831, 0.3915]]}, "run_times": ["r²SCAN and HSE06 on the channel's crystal in our DFT code (8 atoms): 26 s on 16 vCPUs (Intel Xeon).", "melt, quench and vibrations of the glass with PET-MAD, 6 runs (110 atoms): 2,311 to 3,301 s each on 4 vCPUs (AMD EPYC).", "r²SCAN relaxation of the glass in our DFT code, 6 runs (110 atoms): 186 to 826 s each on 16 vCPUs (AMD EPYC, Intel Xeon).", "levels of the glass in our DFT code, once with HSE06 and twice with dielectric-dependent PBE0, 6 runs (110 atoms): 238 to 871 s each on 16 vCPUs (AMD EPYC, Intel Xeon).", "melt and quench of the insulator on the channel with PET-MAD, 10 runs (225 atoms): 1,174 to 2,610 s each on 16 vCPUs (AMD EPYC).", "r²SCAN relaxation of the stack in our DFT code, 10 runs (225 atoms): 157 to 649 s each on 16 vCPUs (AMD EPYC, Intel Xeon)."]}